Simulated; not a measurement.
{"series": "Core levels after adsorption of compounds of Zr on bare Ru(0001)", "what_changes": "the ligands", "about": "These values are gathered from the members' own records, and the series may have further members that aren't given here. A pair of members is compared in the methods that have both. The methods disagree on it if two put it in opposite orders, each by more than any stated margin, and it's otherwise too close to tell if one is within that margin. Signs are counted likewise. A percentage is null where the mean size is within the margin. Agreement between methods doesn't show that they're right.", "quantities": [{"quantity": "Zr 3d5/2 binding energy from the Fermi level, in eV", "methods_and_checks": ["Plane-wave PAW DFT in VASP 6.6.1, as the difference of total energies with and without a core hole, corrected on a surface for the hole's periodic images. Each functional takes the same structure, which r²SCAN+rVV10 in our DFT code relaxed, mostly from a learned potential's proposal. Each element's binding energies are tied to one measured line, so the functionals' agreement on their size shows little, and it's their changes between members that test them. The runs have a frozen core, and on our test molecules r²SCAN's 2p shifts of Al, Si, P and S were on average 6 to 7% larger than all-electron PySCF's, by up to 0.6 eV, and some metals' were off by as large a share or more. A small shift whose initial- and final-state parts nearly cancel can be off by a larger one. A member with unlike atoms of an element gives the sort that its note names. Unless the quantity names an element, that atom can be of another element from one member to the next, as the one that binds comes first. Outside metals each face has its own zero, its vacuum level, so a change of binding energy between faces includes that of their potentials, and spectra wouldn't show it as it stands. Members can differ in their site and coverage, and their own records have the known errors."], "members": [{"member": "ZrCl4", "note": "3d5/2 of Zr in ZrCl4, bonded to 4 Cl, and to Ru of the surface; its sort is unchecked against measurements", "r²SCAN": 180.12, "RPBE": 180.0, "PBEsol": 179.94}, {"member": "Zr(NMe2)4", "note": "3d5/2 of Zr in Zr(NMe2)4, bonded to 4 N, and to Ru of the surface; its sort is unchecked against measurements", "r²SCAN": 179.91, "RPBE": 179.78, "PBEsol": 179.68}, {"member": "ZrCp(NMe2)3", "note": "3d5/2 of Zr in ZrCp(NMe2)3, bonded to H, 3 N and C, and to 2 Ru of the surface; its own record has a doubt; its sort is unchecked against measurements", "r²SCAN": 179.94, "RPBE": 179.83, "PBEsol": 179.73}, {"member": "Zr(NEtMe)4", "note": "3d5/2 of Zr in Zr(NEtMe)4, bonded to 4 N, and to 2 Ru of the surface; its sort is unchecked against measurements", "r²SCAN": 180.0, "RPBE": 179.87, "PBEsol": 179.77}], "agreement": {"margin": 0.1, "all methods": {"on_each_member's_sign": {"agree": 4, "disagree": 0}, "on_each_pair's_order": {"agree": 3, "disagree": 0, "too_close_to_tell": 3}}, "RPBE against r²SCAN": {"on_each_member's_sign": {"agree": 4, "disagree": 0}, "on_each_pair's_order": {"agree": 3, "disagree": 0, "too_close_to_tell": 3}, "mean_difference": -0.122, "mean_absolute_difference_as_percent_of_the_mean_size": 0.1, "mean_absolute_difference_in_changes_between_members_as_percent_of_their_mean_size": 10.1}, "PBEsol against r²SCAN": {"on_each_member's_sign": {"agree": 4, "disagree": 0}, "on_each_pair's_order": {"agree": 3, "disagree": 0, "too_close_to_tell": 3}, "mean_difference": -0.212, "mean_absolute_difference_as_percent_of_the_mean_size": 0.1, "mean_absolute_difference_in_changes_between_members_as_percent_of_their_mean_size": 24.6}}}, {"quantity": "shift of the named atom's line from the free molecule's, in eV", "methods_and_checks": ["Plane-wave PAW DFT in VASP 6.6.1, as the difference of total energies with and without a core hole, corrected on a surface for the hole's periodic images. Each functional takes the same structure, which r²SCAN+rVV10 in our DFT code relaxed, mostly from a learned potential's proposal. Each element's binding energies are tied to one measured line, so the functionals' agreement on their size shows little, and it's their changes between members that test them. The runs have a frozen core, and on our test molecules r²SCAN's 2p shifts of Al, Si, P and S were on average 6 to 7% larger than all-electron PySCF's, by up to 0.6 eV, and some metals' were off by as large a share or more. A small shift whose initial- and final-state parts nearly cancel can be off by a larger one. A member with unlike atoms of an element gives the sort that its note names. Unless the quantity names an element, that atom can be of another element from one member to the next, as the one that binds comes first. Outside metals each face has its own zero, its vacuum level, so a change of binding energy between faces includes that of their potentials, and spectra wouldn't show it as it stands. Members can differ in their site and coverage, and their own records have the known errors."], "members": [{"member": "ZrCl4", "note": "3d5/2 of Zr in ZrCl4, bonded to 4 Cl, and to Ru of the surface; counted from free ZrCl4's Zr bonded to 4 Cl; its sort is unchecked against measurements", "r²SCAN": -4.18, "RPBE": -4.13, "PBEsol": -3.84}, {"member": "Zr(NMe2)4", "note": "3d5/2 of Zr in Zr(NMe2)4, bonded to 4 N, and to Ru of the surface; counted from free Zr(NMe2)4's Zr bonded to 4 N; its sort is unchecked against measurements", "r²SCAN": -0.26, "RPBE": -0.38, "PBEsol": -0.08}, {"member": "ZrCp(NMe2)3", "note": "3d5/2 of Zr in ZrCp(NMe2)3, bonded to H, 3 N and C, and to 2 Ru of the surface; counted from free ZrCp(NMe2)3's Zr bonded to 3 N and 5 C; its own record has a doubt; its sort is unchecked against measurements", "r²SCAN": -0.47, "RPBE": -0.56, "PBEsol": -0.28}, {"member": "Zr(NEtMe)4", "note": "3d5/2 of Zr in Zr(NEtMe)4, bonded to 4 N, and to 2 Ru of the surface; counted from free Zr(NEtMe)4's Zr bonded to 4 N; its sort is unchecked against measurements", "r²SCAN": -0.11, "RPBE": -0.21, "PBEsol": 0.07}], "agreement": {"margin": 0.1, "all methods": {"on_each_member's_sign": {"agree": 2, "disagree": 0, "too_close_to_tell": 2}, "on_each_pair's_order": {"agree": 6, "disagree": 0}}, "RPBE against r²SCAN": {"on_each_member's_sign": {"agree": 4, "disagree": 0}, "on_each_pair's_order": {"agree": 6, "disagree": 0}, "mean_difference": -0.065, "mean_absolute_difference_as_percent_of_the_mean_size": 7.2, "mean_absolute_difference_in_changes_between_members_as_percent_of_their_mean_size": 4.2}, "PBEsol against r²SCAN": {"on_each_member's_sign": {"agree": 2, "disagree": 0, "too_close_to_tell": 2}, "on_each_pair's_order": {"agree": 6, "disagree": 0}, "mean_difference": 0.222, "mean_absolute_difference_as_percent_of_the_mean_size": 17.7, "mean_absolute_difference_in_changes_between_members_as_percent_of_their_mean_size": 3.9}}}, {"quantity": "shift from the substrate's own line, of a surface atom that the species has changed, in eV", "methods_and_checks": ["Plane-wave PAW DFT in VASP 6.6.1, as the difference of total energies with and without a core hole, corrected on a surface for the hole's periodic images. Each functional takes the same structure, which r²SCAN+rVV10 in our DFT code relaxed, mostly from a learned potential's proposal. Each element's binding energies are tied to one measured line, so the functionals' agreement on their size shows little, and it's their changes between members that test them. The runs have a frozen core, and on our test molecules r²SCAN's 2p shifts of Al, Si, P and S were on average 6 to 7% larger than all-electron PySCF's, by up to 0.6 eV, and some metals' were off by as large a share or more. A small shift whose initial- and final-state parts nearly cancel can be off by a larger one. A member with unlike atoms of an element gives the sort that its note names. Unless the quantity names an element, that atom can be of another element from one member to the next, as the one that binds comes first. Outside metals each face has its own zero, its vacuum level, so a change of binding energy between faces includes that of their potentials, and spectra wouldn't show it as it stands. Members can differ in their site and coverage, and their own records have the known errors."], "members": [{"member": "ZrCl4", "note": "3d5/2 of surface Ru bonded to 9 Ru, and to Zr of the species; its sort is unchecked against measurements", "r²SCAN": -0.49, "RPBE": -0.46, "PBEsol": -0.48}, {"member": "Zr(NMe2)4", "note": "3d5/2 of surface Ru bonded to 9 Ru, and to N of the species; its sort is unchecked against measurements", "r²SCAN": -0.21, "RPBE": -0.2, "PBEsol": -0.18}, {"member": "ZrCp(NMe2)3", "note": "3d5/2 of surface Ru bonded to 9 Ru, and to 2 C of the species; its own record has a doubt; its sort is unchecked against measurements", "r²SCAN": -0.3, "RPBE": -0.27, "PBEsol": -0.27}, {"member": "Zr(NEtMe)4", "note": "3d5/2 of surface Ru bonded to 9 Ru, and to N and Zr of the species; its sort is unchecked against measurements", "r²SCAN": -0.28, "RPBE": -0.27, "PBEsol": -0.25}], "agreement": {"margin": 0.1, "all methods": {"on_each_member's_sign": {"agree": 4, "disagree": 0}, "on_each_pair's_order": {"agree": 3, "disagree": 0, "too_close_to_tell": 3}}, "RPBE against r²SCAN": {"on_each_member's_sign": {"agree": 4, "disagree": 0}, "on_each_pair's_order": {"agree": 3, "disagree": 0, "too_close_to_tell": 3}, "mean_difference": 0.02, "mean_absolute_difference_as_percent_of_the_mean_size": 6.2, "mean_absolute_difference_in_changes_between_members_as_percent_of_their_mean_size": 9.3}, "PBEsol against r²SCAN": {"on_each_member's_sign": {"agree": 4, "disagree": 0}, "on_each_pair's_order": {"agree": 3, "disagree": 0, "too_close_to_tell": 3}, "mean_difference": 0.025, "mean_absolute_difference_as_percent_of_the_mean_size": 7.8, "mean_absolute_difference_in_changes_between_members_as_percent_of_their_mean_size": 7.0}}}, {"quantity": "N 1s binding energy from the Fermi level, in eV", "methods_and_checks": ["Plane-wave PAW DFT in VASP 6.6.1, as the difference of total energies with and without a core hole, corrected on a surface for the hole's periodic images. Each functional takes the same structure, which r²SCAN+rVV10 in our DFT code relaxed, mostly from a learned potential's proposal. Each element's binding energies are tied to one measured line, so the functionals' agreement on their size shows little, and it's their changes between members that test them. The runs have a frozen core, and on our test molecules r²SCAN's 2p shifts of Al, Si, P and S were on average 6 to 7% larger than all-electron PySCF's, by up to 0.6 eV, and some metals' were off by as large a share or more. A small shift whose initial- and final-state parts nearly cancel can be off by a larger one. A member with unlike atoms of an element gives the sort that its note names. Unless the quantity names an element, that atom can be of another element from one member to the next, as the one that binds comes first. Outside metals each face has its own zero, its vacuum level, so a change of binding energy between faces includes that of their potentials, and spectra wouldn't show it as it stands. Members can differ in their site and coverage, and their own records have the known errors."], "members": [{"member": "Zr(NMe2)4", "note": "1s of N in Zr(NMe2)4, bonded to 2 C and Zr, and to Ru of the surface; its sort is unchecked against measurements", "r²SCAN": 398.61, "RPBE": 398.62, "PBEsol": 398.75}, {"member": "ZrCp(NMe2)3", "note": "1s of N in ZrCp(NMe2)3, bonded to 2 C and Zr, and to Ru of the surface; its own record has a doubt; its sort is unchecked against measurements", "r²SCAN": 398.61, "RPBE": 398.62, "PBEsol": 398.76}, {"member": "Zr(NEtMe)4", "note": "1s of N in Zr(NEtMe)4, bonded to 2 C and Zr, and to Ru of the surface; its sort is unchecked against measurements", "r²SCAN": 398.53, "RPBE": 398.55, "PBEsol": 398.68}], "agreement": {"margin": 0.1, "all methods": {"on_each_member's_sign": {"agree": 3, "disagree": 0}, "on_each_pair's_order": {"agree": 0, "disagree": 0, "too_close_to_tell": 3}}, "RPBE against r²SCAN": {"on_each_member's_sign": {"agree": 3, "disagree": 0}, "on_each_pair's_order": {"agree": 0, "disagree": 0, "too_close_to_tell": 3}, "mean_difference": 0.0133, "mean_absolute_difference_as_percent_of_the_mean_size": 0.0, "mean_absolute_difference_in_changes_between_members_as_percent_of_their_mean_size": null}, "PBEsol against r²SCAN": {"on_each_member's_sign": {"agree": 3, "disagree": 0}, "on_each_pair's_order": {"agree": 0, "disagree": 0, "too_close_to_tell": 3}, "mean_difference": 0.147, "mean_absolute_difference_as_percent_of_the_mean_size": 0.0, "mean_absolute_difference_in_changes_between_members_as_percent_of_their_mean_size": null}}}, {"quantity": "C 1s binding energy from the Fermi level, in eV", "methods_and_checks": ["Plane-wave PAW DFT in VASP 6.6.1, as the difference of total energies with and without a core hole, corrected on a surface for the hole's periodic images. Each functional takes the same structure, which r²SCAN+rVV10 in our DFT code relaxed, mostly from a learned potential's proposal. Each element's binding energies are tied to one measured line, so the functionals' agreement on their size shows little, and it's their changes between members that test them. The runs have a frozen core, and on our test molecules r²SCAN's 2p shifts of Al, Si, P and S were on average 6 to 7% larger than all-electron PySCF's, by up to 0.6 eV, and some metals' were off by as large a share or more. A small shift whose initial- and final-state parts nearly cancel can be off by a larger one. A member with unlike atoms of an element gives the sort that its note names. Unless the quantity names an element, that atom can be of another element from one member to the next, as the one that binds comes first. Outside metals each face has its own zero, its vacuum level, so a change of binding energy between faces includes that of their potentials, and spectra wouldn't show it as it stands. Members can differ in their site and coverage, and their own records have the known errors."], "members": [{"member": "Zr(NMe2)4", "note": "1s of C in Zr(NMe2)4, bonded to 3 H and N; its sort is unchecked against measurements", "r²SCAN": 285.48, "RPBE": 285.41, "PBEsol": 285.35}, {"member": "ZrCp(NMe2)3", "note": "1s of C in ZrCp(NMe2)3, bonded to H and 2 C, and to 2 Ru of the surface; its own record has a doubt; its sort is unchecked against measurements", "r²SCAN": 284.36, "RPBE": 284.37, "PBEsol": 284.49}, {"member": "Zr(NEtMe)4", "note": "1s of C in Zr(NEtMe)4, bonded to 2 H, N and C; the mean of 1 at 286.10 and 3 at 285.40 in r²SCAN; its own record has a doubt; its sort is unchecked against measurements. With a hole in every cell the work function is under 2 eV, so the species probably draws too many electrons.", "r²SCAN": 285.58, "RPBE": 285.52, "PBEsol": 285.51}], "agreement": {"margin": 0.1, "all methods": {"on_each_member's_sign": {"agree": 3, "disagree": 0}, "on_each_pair's_order": {"agree": 2, "disagree": 0, "too_close_to_tell": 1}}, "RPBE against r²SCAN": {"on_each_member's_sign": {"agree": 3, "disagree": 0}, "on_each_pair's_order": {"agree": 2, "disagree": 0, "too_close_to_tell": 1}, "mean_difference": -0.04, "mean_absolute_difference_as_percent_of_the_mean_size": 0.0, "mean_absolute_difference_in_changes_between_members_as_percent_of_their_mean_size": 6.6}, "PBEsol against r²SCAN": {"on_each_member's_sign": {"agree": 3, "disagree": 0}, "on_each_pair's_order": {"agree": 2, "disagree": 0, "too_close_to_tell": 1}, "mean_difference": -0.0233, "mean_absolute_difference_as_percent_of_the_mean_size": 0.0, "mean_absolute_difference_in_changes_between_members_as_percent_of_their_mean_size": 21.3}}}]}